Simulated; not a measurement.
{"formula": "RhHfTe4", "space_group": "P2/m", "property": "optical response and colour of a metal", "method": {"name": "r²SCAN+rVV10", "program": "dft", "known_error": "In our tests on 21 metals, its reflectance near 633 nm missed the measured one by 4 percentage points in the median, but by 19 to 28 in copper, TiN and AuAl₂, and in an earlier test by 38 in VN."}, "notes": ["The spectrum is that of independent particles, without local fields or spin–orbit coupling. The free electrons' damping isn't calculated, but taken as 0.1 eV. The transitions between bands are smeared by 0.1 eV, and their lifetimes, which would smooth peaks and dips, are left out.", "A reflectance is a flat surface's at normal incidence, and the colour is that of its mirror reflection in daylight. They and ε are means over polarisations. The film is free-standing and has that mean ε, and the sunlight is AM1.5G. The sphere is far smaller than the wavelength, and a value for a range is a mean over photon energy.", "Local fields would change ε most for light polarised perpendicular to its layers.", "The lowest plasmon is taken as the first energy at which ε₁ rises through zero with an ε₂ under 2, or under 5 if that zero is sharp. The strongest peak of energy loss can lie far higher. Over 8 eV ε₁ often grazes zero, so the plasmon can be many eV wide, and another zero could have counted. Its energy hasn't been tested against measurement."], "structure": {"cell": {"a": 6.331, "b": 3.884, "c": 6.848, "beta": 91.83}, "sites": [["Rh", "1a", 0, 0, 0], ["Hf", "1e", 0.5, 0.5, 0], ["Te", "2m", 0.3171, 0, 0.7388], ["Te", "2n", 0.1463, 0.5, 0.2407]], "relaxed_in": "r²SCAN+rVV10", "starting_structure": "a calculated one from the Alexandria database"}, "values": {"unscreened_plasma_energy_of_free_electrons_eV": 2.72, "least_unscreened_plasma_energy_over_polarisations_eV": 1.06, "polarisation_of_plasmon_and_onset": "in the direction in which the crystal conducts best", "lowest_plasmon_eV": 18.0, "interband_onset_eV": null, "reflectance_percent": {"450 nm": 43, "550 nm": 42, "633 nm": 44, "650 nm": 43}, "permittivity_at_633_nm": {"ε1": 9.9, "ε2": 15}, "interband_ε2": {"0.5 eV": 9.2, "0.75 eV": 15, "1 eV": 11, "1.25 eV": 9.4, "1.5 eV": 10, "2 eV": 15, "3 eV": 10, "5 eV": 7.9}, "colour_CIELAB": {"L*": 72, "a*": 2, "b*": 1, "C*": 2}, "sunlight_absorbed_by_an_opaque_piece_percent": 58, "daylight_through_a_10_nm_film_percent": 31, "width_of_hyperbolic_range_eV": 0.22, "absorption_of_a_small_sphere_in_water_um2_per_um3": {"400 to 700 nm": 14, "700 to 1350 nm": 5.5}, "mean_interband_ε2_from_800_to_2500_nm": 11}, "ground_state": {"method": "r²SCAN+rVV10", "program": "dft", "energy_above_hull_meV_per_atom": 103, "magnetic_order": "none"}, "notes_on_the_results": {"notes": ["The free electrons' plasma energy is 2.72 eV (3.8 along b, 2.6 along a and 1.1 perpendicular to the ab plane). The plasmon is given for light polarised in the direction in which the crystal conducts best. That polarisation's ε₁ first rises through zero at 1.09 eV, but with an ε₂ of 9.8 that is too damped to count as a plasmon. The lowest zero that is sharp, or has little loss, is the plasmon at 18.00 eV.", "Up to 8 eV, the mean ε₂ of the transitions between bands has local peaks of 15 at 0.7 eV and 15 at 2.0 eV. For light polarised in the direction in which the crystal conducts best, the ε₂ of the transitions between bands is already over 1 at 0.3 eV, the lowest energy that is looked at, so no onset is given. A clear window, in which it stays under 1 just above the plasmon, is looked for only where the plasmon lies under 5 eV.", "At 633 nm, by axis, ε is 7.1 + 19i at 19° from a, 9.5 + 18i along b and 13 + 8.6i at 17° from c. Depending on the polarisation, the reflectance runs from 37 to 49%, a contrast of 12 points.", "The absorption of a small sphere of it in water has no strong, clear peak between 0.5 and 5 eV, but rises to 47 μm² per μm³ by 5 eV. The sphere's plasmon needs ε₁ near −3.5 and a small ε₂.", "From 0.38 eV to 0.60 eV the crystal is hyperbolic: ε₁ is negative for one polarisation and positive for another, and in both larger in size than ε₂. The loss matters least at 0.47 eV, where ε is −52 + 28i along b and 11 + 6.5i at 25° from c. Its lower end is set by the positive ε₁, and just beyond it ε is 6.7 + 7.1i nearly perpendicular to the ab plane. Its upper end is set by the negative ε₁, and just beyond it ε is −22 + 23i along b."]}, "run_times": {"this_property": ["r²SCAN+rVV10 single point with independent-particle optics (6 atoms, 360 k-points, 111 bands, k·p interpolation between the k-points): 3.0 min on 4 vCPUs (Intel Xeon)."]}}